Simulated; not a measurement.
{"formula": "BaV10O17", "space_group": "C2/c", "property": "band gap", "method": {"name": "HSE06, without phonons or spin–orbit coupling", "program": "dft", "known_error": "In our tests on seven magnetic oxides of Ti or V, HSE06's gap was 0.9 to 2.2 eV wider than the measured one."}, "notes": ["The least direct gap is taken within one spin.", "HSE06 can hold up moments and open a false gap in a compound that is really a metal, as many with one d electron or a mixed valence are.", "Coordinates of k are in the reciprocal axes of the conventional cell.", "The remaining notes are on the crystal's structure and ground state.", "r²SCAN+U can choose the wrong magnetic order, or give one to a crystal that really has none."], "caution": "The crystal's structure or ground state is in some doubt; see the notes after the results.", "structure": {"cell": {"a": 18.831, "b": 5.963, "c": 14.054, "beta": 129.77}, "sites": [["Ba", "4e", 0, 0.1212, 0.25], ["V", "8f", 0.0889, 0.3694, 0.1026], ["V", "8f", 0.0919, 0.3692, 0.9148], ["V", "8f", 0.093, 0.1234, 0.5926], ["V", "8f", 0.2283, 0.3784, 0.8805], ["V", "8f", 0.233, 0.1256, 0.3922], ["O", "4e", 0, 0.6287, 0.25], ["O", "8f", 0.0347, 0.1346, 0.9619], ["O", "8f", 0.0404, 0.3886, 0.4633], ["O", "8f", 0.1289, 0.1176, 0.2121], ["O", "8f", 0.1427, 0.3709, 0.7192], ["O", "8f", 0.1741, 0.137, 0.9194], ["O", "8f", 0.1739, 0.3904, 0.4184], ["O", "8f", 0.1943, 0.3674, 0.1025], ["O", "8f", 0.2019, 0.1283, 0.6076]], "relaxed_in": "r²SCAN+U (U = 1 eV on V)", "starting_structure": "a calculated one from the Materials Project"}, "values": {"band_gap_eV": 1.97, "gap_type": "indirect, but nearly direct", "valence_top_at": "Γ", "conduction_bottom_at": "zone-boundary point k = (1, 0, 0)", "least_direct_gap_eV": 1.99, "least_direct_gap_at": "zone-boundary point k = (1, 0, 0)", "sizes_of_the_largest_moments_within_atomic_spheres_μB": {"V": 1.49}}, "ground_state": {"method": "r²SCAN+U", "program": "dft", "energy_above_hull_meV_per_atom": 0, "band_gap_eV": 0.84, "magnetic_order": "ferrimagnetic", "kind_of_order_is_decided_in_this_method": false}, "notes_on_the_results": {"notes": ["Both edges belong to the majority spin.", "The remaining notes are on the crystal's structure and ground state.", "The magnetic order is undecided, since the lowest states are too close to rank with confidence."]}, "run_times": {"this_property": ["HSE06 single point with band energies (56 atoms, 10 k-points, bands at 5 k-points, spin-polarised): 4.2 min on 32 vCPUs (AMD EPYC)."]}}